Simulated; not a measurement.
{"formula": "CaF2", "space_group": "Pnma", "property": "dielectric response", "method": {"name": "r²SCAN perturbation theory, at 0 K", "program": "dft", "known_error": "In our tests against measurements, in r²SCAN, electronic permittivities of main-group and closed-shell compounds were typically 4% too high (65 crystals), and static ones under 20 were 4% off (85, mostly measured at room temperature)."}, "notes": ["The indices and the reflectance, at normal incidence, hold well below the gap and above the vibrations, and the polarisability is by Clausius and Mossotti's relation. A single permittivity is a mean over directions, and the single index and the reflectance follow from the mean electronic permittivity. The principal indices are listed lowest first, and the birefringence is their spread.", "Tensors have x along a and y in the plane of a and b, and a Born tensor is that of the atom at its site's listed position, with a row for each direction of the field. An element's sites are numbered in the structure's order.", "The listed frequencies are harmonic, at Γ and transverse, with each degenerate set given once. Stability away from Γ wasn't calculated.", "The remaining notes are on the crystal's structure and ground state.", "A real form can lie above another if it is made at high pressure or temperature. DFT can also misrank two forms, as r²SCAN puts rutile above anatase, and hcp Co above bcc.", "The gap of a halide in r²SCAN is typically 25 to 35% too narrow, by our tests."], "values": {"static_permittivity": 10.6, "electronic_permittivity": 2.33, "ionic_permittivity": 8.29, "refractive_index": 1.53, "principal_refractive_indices": [1.525, 1.526, 1.528], "birefringence": 0.004, "reflectance_below_the_gap": 0.043, "electronic_polarisability_Å3_per_formula_unit": 2.7, "static_permittivity_tensor": [[11.6, 0, 0], [0, 9.99, 0], [0, 0, 10.3]], "electronic_permittivity_tensor": [[2.32, 0, 0], [0, 2.33, 0], [0, 0, 2.34]], "born_charges_e": [{"site": "Ca", "mean": 2.38, "tensor": [[2.36, 0, 0.03], [0, 2.37, 0], [0.05, 0, 2.4]]}, {"site": "F1", "mean": -1.19, "tensor": [[-1.16, 0, 0.05], [0, -1.15, 0], [0.05, 0, -1.27]]}, {"site": "F2", "mean": -1.19, "tensor": [[-1.21, 0, 0.01], [0, -1.22, 0], [-0.01, 0, -1.13]]}], "infrared_active_frequencies_cm-1": [117, 135, 205, 242, 247, 260, 290, 312, 325, 356, 371, 426], "permittivity_that_each_adds": [1.22, 1.53, 2.22, 0.26, 1.35, 0.86, 0.19, 0.0, 0.33, 0.1, 0.21, 0.01], "other_optical_frequencies_cm-1": [89, 136, 137, 157, 207, 208, 215, 218, 221, 238, 246, 267, 292, 307, 322, 347, 352, 356, 356, 359, 399], "highest_polar_longitudinal_frequency_cm-1": 511}, "measured": ["Measured on CaF2 (fluorite, Fm-3m): electronic permittivity 2.045.", "Measured on CaF2 (fluorite, Fm-3m): electronic permittivity 2.06 (at optical frequencies).", "Measured on CaF2 (Fm-3m): electronic permittivity 2.04.", "Measured on CaF2 (fluorite, Fm-3m): highest zone-centre phonon 320 cm⁻¹ (Raman spectroscopy).", "Measured on CaF2 (fluorite, Fm-3m): refractive index 1.44 (mean visible light, rounded).", "Measured on CaF2 (Fm-3m): refractive index 1.43 (mean index).", "Measured on CaF2 (fluorite, Fm-3m): refractive index 1.43 (at 1000 nm).", "Measured on CaF2 (Fm-3m): size of the birefringence 0.0025 (evaporated film, from columnar microstructure, optic axis normal to film).", "Measured on CaF2 (Fm-3m): static permittivity 6.7.", "Measured on CaF2 (cubic, Fm-3m): static permittivity 6.81 (single crystal, 300 K).", "Measured on CaF2 (fluorite, Fm-3m): static permittivity 6.61 (at radio frequency).", "Measured on CaF2 (fluorite, Fm-3m): zone-centre LO phonon 474 cm⁻¹ (100 K).", "Measured on CaF2 (Fm-3m): zone-centre LO phonon 479 cm⁻¹."], "structure": {"cell": {"a": 5.927, "b": 3.563, "c": 6.972}, "sites": [["Ca", "4c", 0.2492, 0.25, 0.111], ["F", "4c", 0.3573, 0.25, 0.426], ["F", "4c", 0.479, 0.25, 0.8355]], "relaxed_in": "r²SCAN", "starting_structure": "a calculated one from the Materials Project"}, "ground_state": {"method": "r²SCAN", "program": "dft", "energy_above_hull_meV_per_atom": 35, "magnetic_order": "none"}, "notes_on_the_results": {"notes": ["Of the 8.29 that the ions add to the mean permittivity, 2.22 comes from the vibration at 205 cm⁻¹ (kinetic energy 66% F and 34% Ca), 1.53 from that at 135 cm⁻¹ (75% F and 25% Ca) and 1.35 from that at 247 cm⁻¹ (70% F and 30% Ca). The lowest vibration that adds 0.1 or more is at 117 cm⁻¹ (67% F and 33% Ca), and adds 1.22. The polar vibrations' mean frequency, weighted by what each adds and taken over inverse squares, is 174 cm⁻¹.", "The lowest optical vibration's kinetic energy is 69% Ca and 31% F, and the highest one's 75% F and 25% Ca.", "The structure's symmetry forbids piezoelectricity.", "The remaining notes are on the crystal's structure and ground state.", "The crystal lies 35 meV per atom above another structure of this formula, a measured one (COD 2300449) in space group Fm-3m."]}, "run_times": {"this_property": ["r²SCAN DFPT Γ-point phonons, permittivity and Born charges with their ground state (12 atoms, 60 k-points, further k-points of its own for the field's response): 15 s on 16 vCPUs (AMD EPYC)."]}}